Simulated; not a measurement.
{"formula": "YMoN3", "space_group": "C2/c", "property": "orbital make-up of the electronic states", "method": {"name": "r²SCAN, with Löwdin's projections of the states", "program": "our DFT code", "known_error": "In our tests on 61 crystals, our DFT code and VASP agreed within 0.05 eV on a centre and 1 point on a share nine times in ten, but another choice of orbitals often changes a share by 10 to 60% of itself, and typically moves a centre by 0.1 eV, or by 0.3 for an early metal's d and 0.7 for a metal's p."}, "notes": ["Our DFT code projects the states on free atoms' orbitals, made orthogonal by Löwdin's method, and our own script averages over energy, so counts and shares are approximate.", "A shell's centre is the mean energy of the middle 80% of its filled states, over all its element's atoms, and its marks are the means around their 10% and 90% points. Its count includes its share of the bonds, so a formally empty shell has one too.", "What a shell has below the lowest energy that is counted, as in the 2s bands of N, O and F, is left out, so its count can be short.", "Energies are from the valence-band top, and states are counted down to −12 eV. A shell may have gaps between its marks, so its centre is a mean and needn't be a level. Weight in a distant band can pull a mark far out, and the centre too.", "The shares of the highest filled and the lowest empty state are means over any states that are degenerate with them. Those within 0.3 eV can differ, since a flatter band nearby can outweigh that state.", "The rest of the states lies in shells that aren't named, such as most elements' outer s, or in no orbital, as between the atoms. Most metals' empty p shells aren't projected on, so their neighbours' counts and shares take in part of that weight.", "The d shell of Y is wide enough to take in part of the neighbours' states, so its weight in the filled states can be too high.", "The remaining notes are on the crystal's structure and ground state.", "The gap in r²SCAN is typically 20 to 30% too narrow, by our tests."], "values": {"filled_shells": {"Y 4d": {"electrons_per_atom": 1.3, "centre_eV": -2.32, "lower_mark_eV": -4.0, "upper_mark_eV": -0.7}, "Mo 4d": {"electrons_per_atom": 3.8, "centre_eV": -3.6, "lower_mark_eV": -4.5, "upper_mark_eV": -2.0}, "N 2p": {"electrons_per_atom": 4.0, "centre_eV": -2.19, "lower_mark_eV": -4.3, "upper_mark_eV": -0.5}}, "shares_within_0.3_eV_of_the_valence_band_top_percent": {"N 2p": 91, "Y 4d": 4, "Mo 4d": 2, "the rest": 3}, "shares_within_0.3_eV_of_the_conduction_band_bottom_percent": {"Mo 4d": 55, "N 2p": 26, "Y 4d": 13, "the rest": 6}, "shares_of_the_highest_filled_state_percent": {"N 2p": 95, "Y 4d": 1, "the rest": 3}, "shares_of_the_lowest_empty_state_percent": {"Mo 4d": 58, "N 2p": 22, "Y 4d": 13, "the rest": 7}}, "structure": {"cell": {"a": 10.925, "b": 9.395, "c": 6.199, "beta": 110.72}, "sites": [["Y", "4e", 0, 0.0871, 0.25], ["Y", "4e", 0, 0.698, 0.25], ["Mo", "8f", 0.2097, 0.4078, 0.2359], ["N", "8f", 0.1107, 0.1117, 0.6523], ["N", "8f", 0.1344, 0.2414, 0.1515], ["N", "8f", 0.1417, 0.495, 0.4532]], "relaxed_in": "r²SCAN", "starting_structure": "a calculated one from the Materials Project"}, "ground_state": {"method": "r²SCAN", "program": "our DFT code", "energy_above_hull_meV_per_atom": 0, "magnetic_order": "none"}, "run_times": {"this_property": ["Our DFT code, r²SCAN single point with density of states (20 atoms, 80 k-points, 640-point k-mesh for the density of states): 26 s on 16 vCPUs (AMD EPYC)."]}}